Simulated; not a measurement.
{"formula": "Ca6GaN5", "space_group": "P6_3/mcm", "property": "self-trapping of a carrier as a small polaron", "of": {"carrier": "electron"}, "method": {"name": "r²SCAN supercell at one k-point, searched from several distortions in PBEsol, with the carrier's self-interaction avoided by taking its energy from an orbital of the distorted, neutral cell and its forces from a run with a twentieth of it", "program": "VASP 6.6.1, with our DFT code for the permittivities", "known_error": "In 34 cases in oxides and halides, of which only three were free holes, it agreed with measurement on whether a carrier traps itself."}, "notes": ["A starting distortion around a single atom was calculated for Ca, and for no other element."], "structure": {"cell": {"a": 6.287, "c": 12.131}, "sites": [["Ca", "12k", 0.4099, 0, 0.1228], ["Ga", "2a", 0, 0, 0.25], ["N", "4d", "1/3", "2/3", 0], ["N", "6g", 0.7036, 0, 0.25]], "relaxed_in": "r²SCAN", "starting_structure": "a calculated one from the Materials Project"}, "values": {"trapping_energy_eV": 0.0}, "ground_state": {"method": "r²SCAN", "program": "our DFT code", "energy_above_hull_meV_per_atom": 0, "magnetic_order": "none"}, "notes_on_the_results": {"notes": ["The supercell has 72 atoms, and its images lie 10.9 Å apart. In that cell, at one mean-value k-point, away from Γ, VASP relaxed two starting distortions with PBEsol, in which none bound the electron, and then the likeliest of them with r²SCAN. In r²SCAN, at that k-point, the undistorted cell's lowest empty orbital is 48% on Ca, 44% on N and 9% on Ga, counting only what lies within spheres about the atoms, which would miss much of it if it is s-like.", "No self-trapped electron was found. From the likeliest starting structure it spread too far to count as localised in both functionals, even when the forces that it exerts on the atoms were artificially increased. So the trapping energy is given as 0. A large polaron, wider than the cell, isn't ruled out.", "The remaining notes are on the crystal's structure and ground state.", "At its size, the gap in r²SCAN is typically 20 to 40% too narrow, by our tests, and can be under half the real one."]}, "run_times": {"this_property": ["Our DFT code, r²SCAN single point (24 atoms, 32 k-points): 11 s on 4 vCPUs (AMD EPYC).", "Our DFT code, r²SCAN DFPT Γ-point phonons, permittivity and Born charges with their ground state (24 atoms, 75 k-points, further k-points of its own for the field's response): 82 s on 16 vCPUs (AMD EPYC)."]}}